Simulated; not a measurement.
{"formula": "Na2BiSbS4", "space_group": "P2/m", "property": "Mössbauer parameters", "of": {"nucleus": "121Sb"}, "method": {"name": "r²SCAN", "program": "dft", "known_error": "In our tests its isomer shifts missed 16 measured ones by 0.5 mm/s on average, and its quadrupole couplings missed 83 measured ones of various elements, three of them Sb's, by 10% in the median."}, "notes": ["The parameters are for atoms at rest. Velocities are for the γ ray of 37.13 keV. The coupling is eQVzz, for the ground level's tabulated quadrupole moment Q of −543 mb (Stone, IAEA, INDC(NDS)-0833, 2021).", "The isomer shift is against InSb, from the density at the nucleus by a straight line that is fitted to the measured shifts of 16 sites. In our tests that line put InSb itself at +0.47 mm/s, and not at zero. How well it ranks similar crystals hasn't been tested.", "Spin–orbit coupling is left out, which can move the gradients at and beside Bi and Sb. In our tests it moved some heavy elements' by next to nothing, and Bi's in Bi₂Se₃ by over half.", "The remaining notes are on the crystal's structure and ground state.", "Without spin–orbit coupling, the gap in r²SCAN of a compound of Pb, Bi or Po can be far wider than the real one, as it is in PbTe and Bi₂Te₃.", "With spin–orbit coupling a gap in r²SCAN is usually too narrow, so it needn't be nearer the real one than the gap without."], "values": {"sites": {"Sb": {"isomer_shift_mm_per_s": -9.19, "quadrupole_coupling_mm_per_s": -0.6, "Vzz_1e21_V_per_m2": 1.37, "asymmetry": 0.19, "Vzz_axis": "at 55° to its shortest bond (to S)"}}}, "structure": {"cell": {"a": 6.934, "b": 4.004, "c": 7.12, "beta": 108.96}, "sites": [["Na", "1a", 0, 0, 0], ["Na", "1e", 0.5, 0.5, 0], ["Bi", "1f", 0, 0.5, 0.5], ["Sb", "1g", 0.5, 0, 0.5], ["S", "2m", 0.2512, 0, 0.7377], ["S", "2n", 0.2602, 0.5, 0.2653]], "relaxed_in": "r²SCAN", "starting_structure": "a calculated one from the Alexandria database"}, "ground_state": {"method": "r²SCAN", "program": "dft", "energy_above_hull_meV_per_atom": 34, "magnetic_order": "none"}, "notes_on_the_results": {"notes": ["By Löwdin's projections, Sb's valence shell holds 1.96 s and 2.23 p electrons, of which the p orbital along the axis of Vzz holds 0.73 electrons, and the two across it 0.75 each on average. These counts move charge from anions to cations, so they compare only between sites with like neighbours, and to about 0.03 electron. In our tests an imbalance of under 0.2 electron followed the gradient poorly. In a few test crystals an s electron was worth about −19 mm/s of shift, and a p electron +1."]}, "run_times": {"this_property": ["r²SCAN single point with electric field gradients (8 atoms, 224 k-points): 21 s on 4 vCPUs (Intel Xeon).", "r²SCAN single point (8 atoms, 224 k-points): 21 s on 4 vCPUs (Intel Xeon).", "Together these used 2.8 vCPU-minutes."]}}